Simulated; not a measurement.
{"formula": "RaPoI", "space_group": "Immm", "property": "effective masses", "method": {"name": "r²SCAN+rVV10 without spin–orbit coupling or phonons, as the bare bands' conductivity masses, averaged over each edge's carriers at 300 K", "program": "The DFT code and BoltzTraP2 26.3.1", "known_error": "Without spin–orbit coupling, masses in compounds of Tl, Pb, Bi, Po or At can be far off, and in our tests on two lead chalcogenides were about four times the measured ones or more."}, "notes": ["A carrier's mass is the harmonic mean over directions.", "The distance to the next band is the least at one k-point, among the states within 0.1 eV of the edge.", "Spin–orbit coupling on its heavy atoms can change the masses markedly.", "Values are capped at 50 mₑ. A heavier mass is only rough, and the interpolation's noise can make it far too light.", "Coordinates of k are in the reciprocal axes of the conventional cell.", "The remaining notes are on the crystal's structure and ground state.", "Rough estimates, from structures that learned potentials relaxed, put some other structures of this formula higher, and DFT didn't calculate them.", "Nearly all the compounds of Po and Ra from which the hull is built are copies of like elements' compounds, so a missing competing phase is likelier than usual.", "The ground state's two gaps alone don't show whether spin–orbit coupling has inverted the bands.", "Without spin–orbit coupling, the gap in r²SCAN+rVV10 of a compound of Pb, Bi or Po can be far wider than the real one, as it is in PbTe and Bi₂Te₃.", "With spin–orbit coupling a gap in r²SCAN+rVV10 is usually too narrow, unless the bands are inverted, so it needn't be nearer the real one than the gap without."], "caution": "Some of these results are doubtful; see the notes after them.", "structure": {"cell": {"a": 5.067, "b": 6.747, "c": 16.717}, "sites": [["Ra", "4i", 0, 0, 0.3617], ["Po", "4g", 0, 0.2786, 0], ["I", "4j", 0.5, 0, 0.2095]], "relaxed_in": "r²SCAN+rVV10", "starting_structure": "a guess, made by putting other elements into another crystal's structure, with its cell estimated from like compounds, by learned potentials and a fit to DFT's volumes"}, "values": {"electron_mass_mₑ": 0.27, "electron_masses_by_direction_mₑ": {"along b": 0.089, "along a": 9.0, "along c": "over 50"}, "electron_density_of_states_mass_mₑ": 2.2, "effective_density_of_conduction_states_at_300_K_per_cm3": 8.4e+19, "conduction_bottom_at": "near k = (0, 0.5, 0)", "distance_to_the_next_conduction_band_eV": 1.75, "hole_mass_mₑ": 1.2, "hole_masses_by_direction_mₑ": {"along a": 0.63, "along b": 1.1, "along c": "over 50"}, "hole_density_of_states_mass_mₑ": 2.3, "effective_density_of_valence_states_at_300_K_per_cm3": 8.7e+19, "valence_top_at": "zone-boundary point k = (0, 0, 1)", "distance_to_the_next_valence_band_eV": 0.09}, "ground_state": {"method": "r²SCAN+rVV10", "program": "dft", "energy_above_hull_meV_per_atom": 42, "magnetic_order": "none"}, "notes_on_the_results": {"notes": ["Electrons, whose edge lies at a point near k = (0, 0.5, 0): 0.089 mₑ along b, 9.03 along a and 76 along c, with a harmonic mean of 0.27. Their density-of-states mass, with all bands and valleys, is 2.23 mₑ. At the edge's own wavevector, the next band lies 1.87 eV higher. Among the states within 0.1 eV of the edge, that vertical distance falls to about 1.75 eV.", "Holes, whose edge lies at the zone-boundary point k = (0, 0, 1): 0.63 mₑ along a, 1.12 along b and 180 along c, with a harmonic mean of 1.20. Their density-of-states mass, with all bands and valleys, is 2.30 mₑ. At the edge's own wavevector, the next band lies 0.20 eV lower. Among the states within 0.1 eV of the edge, that vertical distance falls to about 0.09 eV.", "Spin–orbit coupling may invert these bands, which would make these masses false.", "With spin–orbit coupling the valence top is at Γ, so the holes' masses may differ from these."]}, "run_times": {"this_property": ["r²SCAN+rVV10 single point with band energies, 2 runs (6 atoms, 72 k-points): 15 s (bands at 1 k-point) and 19 s (bands at 40 k-points) on 4 vCPUs (AMD EPYC).", "r²SCAN+rVV10 single point with band energies, 5 runs (6 atoms, 72 k-points): from 17 s (bands at 320 k-points) to 92 s (bands at 256 k-points) on 16 vCPUs, summing to 3.5 min.", "BoltzTraP2, band interpolation and Boltzmann transport (6 atoms, 3 bands, 694 irreducible k-points): 14 s on 4 vCPUs (AMD EPYC).", "Together these used 59 vCPU-minutes."]}}